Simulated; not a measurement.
{"formula": "Ba2InNbO6", "space_group": "Fm-3m", "property": "core-level shift in X-ray photoemission", "of": {"line": "Nb 3d", "reference": "niobium, in space group 229"}, "method": {"name": "r²SCAN without spin–orbit coupling, with a core electron taken out of one atom in a supercell of 40 atoms, and the valence electrons relaxed (ΔSCF). Our own script subtracts the reference crystal's result", "program": "VASP 6.6.1, with our DFT code and pydefect 0.10.1 for a charged supercell's images", "known_error": "In our tests on 16 lines of oxides with a gap, 11 shifts were 0.4 to 1.5 eV above the measured ones, by 1.1 on average, and the others, which were Ti's and those of the narrow-gap Bi₂O₂Se, were up to 0.8 below them."}, "notes": ["The hole leaves the supercell charged. The screening part includes a correction of +0.54 eV for its periodic images, with the electrons' permittivity of 4.5 that our DFT code gives in r²SCAN.", "Counted from the valence band's top, as the known error's measurements of such crystals are too, a shift tells as much of that top as of the atom's charge. Counted from the Fermi level, as most spectra are, the line would lie higher by up to that top's real distance from the conduction band. The top is r²SCAN's, whose error differs between kinds of state, so a small shift between two crystals with unlike tops may be the functional's.", "A positive shift is a higher binding energy than the reference's. The initial-state part is from the level's depth in the ground state, and the screening part is positive where the hole is screened less well than in the reference. Satellites, vibrations and surfaces are left out.", "The level's depth is from the crystal's own cell, and the screening part from two runs of the supercell with the same settings, with the hole and without. There the hole's atom is a species of its own, and the others may have softer PAW files.", "The reference was calculated at its measured structure.", "The remaining notes are on the crystal's structure and ground state.", "In a wide-gap oxide of Ti, V, Nb, Ta, Mo or W, the gap in r²SCAN is typically 0 to 15% below the measured edge of absorption, by our tests."], "values": {"binding_energy_from_the_valence_band_top_eV": 204.71, "binding_energy_shift_eV": 2.41, "initial_state_part_eV": 0.59, "screening_part_eV": 1.82, "counted_from": "the valence band's top", "reference_counted_from": "the Fermi level"}, "structure": {"cell": {"a": 8.307}, "sites": [["Ba", "8c", 0.25, 0.25, 0.25], ["In", "4a", 0, 0, 0], ["Nb", "4b", 0.5, 0.5, 0.5], ["O", "24e", 0.2603, 0, 0]], "relaxed_in": "r²SCAN", "starting_structure": "a calculated one from the Materials Project"}, "ground_state": {"method": "r²SCAN", "program": "our DFT code", "energy_above_hull_meV_per_atom": 0, "magnetic_order": "none"}, "run_times": {"this_property": ["Our DFT code, r²SCAN DFPT permittivity and Born charges with their ground state (10 atoms, 4×4×4 k-mesh, 4×4×4 k-mesh for the density and further k-points of its own for the field's response): 6 s on 4 vCPUs (AMD EPYC).", "pydefect, image-charge correction: 2 s on 4 vCPUs (Intel Xeon).", "Its runs, timed or not, include those on its reference."]}}